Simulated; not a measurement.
{"formula": "TiSnO3", "space_group": "R-3", "property": "point defect", "of": {"defect": "Ti vacancy"}, "method": {"name": "r²SCAN+rVV10 supercell at one k-point, searched from several starting structures in PBEsol, corrected for its size, and set against HSE06's band edges", "program": "VASP 6.6.1, with our DFT code for the band edges and the permittivity, and pydefect 0.10.1 for the correction"}, "notes": ["Charges from +2 to −4 were calculated, in a supercell of 60 atoms whose images lie 10.1 Å apart. There, at one mean-value k-point, away from Γ, VASP relaxed 36 defect structures with PBEsol, and then, with r²SCAN+rVV10, the best at each charge that the defect held. A relaxation stops, often at its first step in the second functional, once it is predicted to gain under 4 meV more in the first or 8 meV in the second, and that gain is counted. One that runs out of steps may have up to 50 meV left. The size correction (after Kumagai and Oba) uses a static permittivity of 10 to 30 by axis.", "The remaining notes are on the crystal's structure and ground state.", "The gap in r²SCAN+rVV10 is typically 20 to 30% too narrow, by our tests."], "caution": "Some of these results are doubtful; see the notes after them.", "values": {"host_band_gap_eV": 1.89, "stable_charges": [0, -1, -2, -3, -4], "further_charges_may_be_stable": true, "transition_levels": [{"charges": "0/-1", "above_valence_band_eV": 0.01, "below_conduction_band_eV": 1.88, "kind": "shallow acceptor"}, {"charges": "-1/-2", "above_valence_band_eV": 0.06, "below_conduction_band_eV": 1.83, "kind": "shallow acceptor"}, {"charges": "-2/-3", "above_valence_band_eV": 0.13, "below_conduction_band_eV": 1.76, "kind": "shallow acceptor"}, {"charges": "-3/-4", "above_valence_band_eV": 0.23, "below_conduction_band_eV": 1.66, "kind": "shallow acceptor"}], "formation_energy_with_fermi_level_at_valence_band_top_eV": {"0": 6.15, "-1": 6.16, "-2": 6.22, "-3": 6.35, "-4": 6.58}, "formation_energy_with_fermi_level_in_mid_gap_eV": 2.8, "growth_for_these_energies": {"favours_the_defect": "most", "chemical_potentials_from_elements_at_0_K_eV": {"Ti": -4.28}, "in_equilibrium_with": ["the phases into which the crystal would decompose, in its place", "elemental Sn", "solid SnO₂ from the Materials Project", "solid TiO₂ from the Materials Project"]}}, "structure": {"cell": {"a": 5.061, "c": 20.541}, "sites": [["Ti", "6c", 0, 0, 0.1701], ["Sn", "6c", 0, 0, 0.393], ["O", "18f", 0.0012, 0.3554, 0.5519]], "relaxed_in": "r²SCAN+rVV10", "starting_structure": "a calculated one from the Materials Project"}, "ground_state": {"method": "r²SCAN+rVV10", "program": "our DFT code", "energy_above_hull_meV_per_atom": 27, "magnetic_order": "none"}, "notes_on_the_results": {"notes": ["Aligned by the mean electrostatic potential, HSE06's valence-band top lies 0.17 eV below r²SCAN+rVV10's, and its conduction-band bottom 0.53 eV above r²SCAN+rVV10's, whose gap is 1.19 eV with the supercell's settings. These values leave out spin–orbit coupling, which hardly changes the ground state's gap. Unless it is said below, a deep level stays put while those edges move, so its depth changes by that edge's shift.", "The level (0/−1) is shallow: no deeper state of its hole was found by a search that began in PBEsol, and a hydrogen-like model with a calculated band mass of 0.44 free-electron masses binds it by roughly 0.014 eV. The level (−1/−2) is shallow: no deeper state of its hole was found by a search that began in PBEsol, and a hydrogen-like model with a calculated band mass of 0.44 free-electron masses binds it by roughly 0.057 eV. The level (−2/−3) is shallow: no deeper state of its hole was found by a search that began in PBEsol, and a hydrogen-like model with a calculated band mass of 0.44 free-electron masses binds it by roughly 0.13 eV. The level (−3/−4) is shallow: no deeper state of its hole was found by a search that began in PBEsol, and a hydrogen-like model with a calculated band mass of 0.44 free-electron masses binds it by roughly 0.23 eV.", "At a charge of −4, its 6 nearest O (at first 1.92 to 1.99 Å away) move about 0.15 Å outwards.", "These energies put the crystal 27 meV per atom above its competing phases of other formulas, which is within the functional's error, so it is taken as level with them, which narrows the chemical potentials' range or fixes them.", "At a charge of +2 at least one starting structure didn't settle, or rearranged the whole cell, and is left out. At a charge of −2 or above, the vacancy's holes can bond the anions around it in many ways. So further starting structures brought those anions together, or moved one towards the empty site. The most promising new structures, if any, were also relaxed in r²SCAN+rVV10, and count where it finds them clearly lower. A still lower one isn't ruled out.", "With the Fermi level at the valence-band top, Sn on Ti's site and a distant vacancy of Sn together cost 2.6 eV less, so there this vacancy may turn into such a pair.", "O₂ is taken as no richer than at 1000 K and 1 bar, and all else is at 0 K. With the Fermi level less than 0.25 eV below the conduction-band bottom its energy is below zero, so it would form until it had pushed the Fermi level back.", "The size correction reaches 2.1 eV, so the energy at a charge of −4 is less sure."], "on_the_method": {"known_error": "This sort of defect wasn't checked systematically, but donors' levels deeper than 0.1 eV were 0.4 eV from measured ones on average, and anion vacancies' 0.6 eV; formation energies were 0.5 eV off for Schottky and Frenkel pairs, nearly all in halides, and a like calculation of neutral oxygen vacancies was 0.8 eV off."}}, "run_times": {"this_property": ["Our DFT code, r²SCAN single point, 2 runs (10 atoms): 6 s (81 k-points) and 10 s (256 k-points) on 4 vCPUs (AMD EPYC).", "Our DFT code, r²SCAN single point with band energies, 3 runs (10 atoms, 81 k-points): from 8 s (bands at 33 k-points) to 10 s (bands at 69 k-points) on 4 vCPUs (AMD EPYC), summing to 26 s.", "Our DFT code, HSE06 single point with band energies (10 atoms, 108 k-points, bands at 2 k-points): 52 s on 16 vCPUs (Intel Xeon).", "Our DFT code, r²SCAN single point with band energies (10 atoms, 196 k-points, bands at 4 k-points): 5 s on 4 vCPUs (AMD EPYC 9R45).", "Our DFT code, r²SCAN DFPT Γ-point phonons, permittivity and Born charges with their ground state (10 atoms, 108 k-points, further k-points of its own for the field's response): 67 s on 4 vCPUs (Intel Xeon 6975P-C).", "pydefect, finite-size charge corrections, 28 runs: 1 to 3 s each on 4 vCPUs (AMD EPYC), summing to 56 s.", "Its runs, timed or not, include those on the perfect crystal, and any on an element, but not those behind its hull of competing phases."]}}